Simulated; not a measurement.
{"formula": "Er2SiO4S", "space_group": "Cmce", "property": "band gap under pressure", "method": {"name": "r²SCAN, from cells of slightly less and more volume with the shape and atoms relaxed, at 0 K", "program": "our DFT code", "known_error": "In our tests of r²SCAN on nine mostly stiff crystals without moments, the gap's dE/d ln V was on average 1.0 eV from the measured one and its dE/dP 7 meV per GPa, though a soft crystal's error per GPa can be many times that; none of those tests used our PAW files with 4f in the core."}, "notes": ["With 4f held in the core, the band edges are those of the other electrons, and the real crystal may have a 4f level between them.", "The remaining notes are on the crystal's structure and ground state.", "Er is calculated as trivalent, with its 4f electrons held in the core, so their moment and levels are left out. Its PAW file is pslibrary's, regenerated with an added f projector that was set by agreement with VASP.", "The gap in r²SCAN is usually too narrow, but the 4f levels that are left out, above all Pr's and Tb's, can really lie inside a wide gap, and make the real one narrower still."], "caution": "Some of these results are doubtful; see the notes after them.", "structure": {"cell": {"a": 10.639, "b": 12.254, "c": 6.8}, "sites": [["Er", "8e", 0.25, 0.0604, 0.25], ["Er", "8f", 0, 0.1727, 0.5222], ["Si", "8e", 0.25, 0.3138, 0.25], ["O", "16g", 0.1268, 0.2359, 0.2632], ["O", "16g", 0.225, 0.1063, 0.5638], ["S", "8f", 0, 0.0083, 0.2462]], "relaxed_in": "r²SCAN", "starting_structure": "a calculated one from the Materials Project"}, "values": {"gap_slope_with_pressure_meV_per_GPa": -0.4, "gap_slope_with_log_volume_eV": 0.05, "least_direct_gap_slope_with_log_volume_eV": -0.18, "hydrostatic_bulk_modulus_GPa": 131}, "ground_state": {"method": "r²SCAN", "program": "our DFT code", "energy_above_hull_meV_per_atom": 3, "band_gap_eV": 3.2, "magnetic_order_without_4f_moments": "none"}, "notes_on_the_results": {"notes": ["With 2% less and more volume (steps of 0.02 in ln V), and the shape and atoms relaxed, the pressure changes by +2.73 and −2.51 GPa, which is a bulk modulus of 131 GPa. Each 1% of volume changes a by 0.35%, b by 0.41% and c by 0.24%.", "The r²SCAN gap changes by −2 meV when squeezed and by 0 meV when stretched, so dE/d ln V is 0.05 eV and dE/dP is −0.4 meV per GPa. The two sides differ, so that slope is rough.", "The least direct gap changes by +2 meV when squeezed and by −5 meV when stretched, so its dE/d ln V is −0.18 eV and its dE/dP is 1.3 meV per GPa. The two sides differ, so that slope is rough.", "A slope of under 1 eV in the volume is within the method's error, so even its sign is unsure."]}, "run_times": {"this_property": ["Our DFT code, r²SCAN relaxation in a fixed cell, 6 runs (32 atoms, 90 k-points): from 18 s (1 step) to 43 s (5 steps) on 16 vCPUs (AMD EPYC), summing to 3.4 min.", "Our DFT code, r²SCAN single point with band energies, 3 runs (32 atoms, 24 k-points, bands at 25 k-points): 9 to 15 s each on 16 vCPUs (AMD EPYC), summing to 38 s.", "Together these used 64 vCPU-minutes."]}}